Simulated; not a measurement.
{"formula": "ScSnO2F", "space_group": "P4mm", "property": "elastic stiffness", "method": {"name": "r²SCAN, from the stresses under strains of about 1% with the atoms relaxed, at 0 K", "program": "dft", "known_error": "In our tests of r²SCAN on semiconductors and insulators without moments, the bulk modulus was typically 6% from the measured one (167 crystals), and the shear modulus 4%, mostly too high (57)."}, "notes": ["The constants are the independent ones, in Voigt's notation, with x along a and y in the plane of a and b.", "The first three moduli are a polycrystal's, as Hill's means of Reuss's and Voigt's bounds, and they give the sound speeds and the Debye temperature. The hydrostatic bulk modulus is a single crystal's, in the limit of zero pressure. The minimum conductivity is Cahill's estimate of what vibrations alone would carry in the same solid fully disordered, at high temperature, and isn't the crystal's.", "An elastically stable crystal can still have unstable vibrations.", "The values leave out spin–orbit coupling.", "The remaining notes are on the crystal's structure and ground state.", "The gap in r²SCAN is typically 20 to 30% too narrow, by our tests."], "caution": "Some of these results are doubtful; see the notes after them.", "structure": {"cell": {"a": 3.947, "c": 4.719}, "sites": [["Sc", "1a", 0, 0, 0], ["Sn", "1b", 0.5, 0.5, 0.3815], ["O", "2c", 0.5, 0, 0.1313], ["F", "1a", 0, 0, 0.5843]], "relaxed_in": "r²SCAN", "starting_structure": "a calculated one from the Open Quantum Materials Database"}, "values": {"bulk_modulus_GPa": 55.1, "shear_modulus_GPa": 29.6, "young_modulus_GPa": 75.2, "poisson_ratio": 0.27, "elastically_stable": true, "elastic_constants_GPa": {"C11": 148, "C12": 67.3, "C13": 48.3, "C33": 38.6, "C44": 22.2, "C66": 93.1}, "density_g_per_cm3": 4.85, "hydrostatic_bulk_modulus_GPa": 36.7, "bulk_modulus_bounds_GPa": [36.7, 73.6], "shear_modulus_bounds_GPa": [20.3, 38.9], "universal_anisotropy_index": 5.6, "bulk_over_shear_modulus": 1.86, "young_moduli_along_x_y_z_GPa": [86.8, 86.8, 16.9], "linear_compressibilities_along_x_y_z_per_TPa": [-2.67, -2.67, 32.6], "longitudinal_sound_speed_km_per_s": 4.42, "transverse_sound_speed_km_per_s": 2.47, "mean_sound_speed_km_per_s": 2.75, "debye_temperature_K": 334, "minimum_lattice_thermal_conductivity_W_per_m_K": 0.87}, "ground_state": {"method": "r²SCAN", "program": "dft", "energy_above_hull_meV_per_atom": 128, "magnetic_order": "none"}, "notes_on_the_results": {"notes": ["The crystal is so anisotropic that its polycrystal's moduli are only a rough guide."]}, "run_times": {"this_property": ["r²SCAN relaxation in a fixed cell for the elastic constants, 5 runs (5 atoms, 256 k-points): from 18 s (1 step) to 59 s (5 steps) on 4 vCPUs (Intel Xeon), summing to 3.6 min."]}}